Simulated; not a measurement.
{"formula": "BaMgSn", "space_group": "P6_3/mmc", "property": "effective masses", "method": {"name": "r²SCAN without spin–orbit coupling or phonons, as the bare bands' conductivity masses, averaged over each edge's carriers at 300 K", "program": "The DFT code and BoltzTraP2 26.3.1", "known_error": "Our tests don't cover masses that fail their checks, or that are from a gap under 0.1 eV."}, "notes": ["Carrier masses, by BoltzTraP2 on the DFT code's bands in r²SCAN without spin–orbit coupling, whose gap is 0.06 eV. They are averaged over the carriers in all of a band edge's valleys at 300 K, with one relaxation time. The figures in these notes are only a guide, and aren't given as values."], "caution": "Some of these results are doubtful; see the notes after them.", "structure": {"cell": {"a": 4.999, "c": 9.709}, "sites": [["Ba", "2a", 0, 0, 0], ["Mg", "2c", "1/3", "2/3", 0.25], ["Sn", "2d", "1/3", "2/3", 0.75]], "relaxed_in": "r²SCAN", "starting_structure": "a calculated one from the Alexandria database"}, "values": {"electron_mass_mₑ": null, "hole_mass_mₑ": null}, "ground_state": {"method": "r²SCAN", "program": "dft", "energy_above_hull_meV_per_atom": 66, "magnetic_order": "none"}, "notes_on_the_results": {"notes": ["Electrons, whose edge lies at M: 0.15 mₑ in the ab plane and 0.80 along c, with a harmonic mean of 0.21. Their density-of-states mass, with all bands and valleys, is 0.74 mₑ. At the edge's own wavevector, the next band lies 0.32 eV higher. Among the states within 0.1 eV of the edge, that vertical distance falls to about 0.22 eV.", "Holes, whose edge lies at Γ: 0.27 mₑ in the ab plane and 0.19 along c, with a harmonic mean of 0.24. Their density-of-states mass, with all bands and valleys, is 0.51 mₑ. Two bands meet at the edge, to within 5 meV.", "With a gap under 0.1 eV the masses are unsure, since a slight error in the levels could close it, or change a light mass greatly.", "The remaining notes are on the crystal's structure and ground state.", "The crystal lies 66 meV per atom above another structure of this formula, in space group P4/nmm.", "In r²SCAN, a gap as narrow as this crystal's is often half the real one, or less."]}, "run_times": {"this_property": ["r²SCAN single point with band energies, 2 runs (6 atoms, 256 k-points): 14 s (bands at 36 k-points) and 14 s (bands at 124 k-points) on 4 vCPUs (Intel Xeon).", "r²SCAN single point with band energies, 4 runs (6 atoms, 256 k-points): from 6 s (bands at 180 k-points) to 7 s (bands at 320 k-points) on 16 vCPUs, summing to 25 s.", "BoltzTraP2, band interpolation and Boltzmann transport (6 atoms, 6 bands, 546 irreducible k-points): 29 s on 4 vCPUs (Intel Xeon).", "Together these used 10 vCPU-minutes."]}}